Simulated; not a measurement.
{"material": "amorphous SiO₂/largely crystalline HfO₂ with an oxide layer of 75% Al and 25% Hg", "family": "dipole layers between amorphous silica and largely crystalline hafnia", "design": {"dopant": "Al", "codopant": "Hg", "share": 25}, "added_cations_1e14_per_cm2": {"Al": 5.44, "Hg": 1.81}, "method": "Learned potentials made this structure. NEP89 quenched the two films, and PET-MAD relaxed them, and then, with every mass set to 25 u, melted the middle of the stack at 5000 K, held it at 3200 K for 4.5 ps, cooled it to 1400 K in 9 ps and then to 100 K, and relaxed it. r²SCAN at 500 eV (PAW, Γ point, dipole correction) then relaxed it for up to 12 steps, towards 0.12 eV/Å. Atoms tagged 0 stayed where the potentials put them, and those tagged 2 moved as one body. The undoped stacks' and crystalline oxides' values were calculated beforehand in the DFT code, with the same PAW files. A threshold shift is the vacuum step of a blank, which is the same stack with a layer of HfO₂, less this stack's.", "check_against_measurements": "This method missed its check: for six elements, differences between mean shifts were 0.32 V off, where 0.25 was allowed and predicting no change gives 0.44. That supports a large change's direction, and not its size. The other quantities are unchecked. Measured with Al alone, in other stacks: +40 mV for each 10¹⁴/cm² (Suarez-Segovia et al., IEEE Electron Device Letters), and +0.12 V for 0.56 nm of its oxide (Zheng et al., IEEE Transactions on Electron Devices, 2022). No measured shift was compared for Hg.", "limits": "There is no silicon channel, gate metal or fixed charge, and the layer was put at the interface by hand. The potentials have no explicit long-range electrostatics. PET-MAD's energies favour large dipoles more than r²SCAN's do, so it probably exaggerates differences between layers. The slab's free faces can set its gap. The melt's height is fixed by an assumed volume for each oxide, which the added thickness mostly repeats.", "note": "This is one small glass. Its step scatters from glass to glass by 0.6 to 1.2 V, depending on the layer, so only the mean of many is a prediction. A state's shares are as the DFT code divides it among the atoms, and another division would give other shares.", "zero_of_the_shifts": "The blank only adds HfO₂ to HfO₂, which should shift nothing, yet its vacuum step lies 0.26 ± 0.05 V from that of the stack with no layer, for an unknown cause. So the zero of these shifts is unsure by about that much, and those from the blank were mostly more negative than the measured ones.", "threshold_shift_of_all_cells_V": {"mean": -0.363, "standard_error": 0.088, "cells": 101, "mean_from_the_stack_with_no_layer": -0.082}, "left_out_of_the_mean_because": "the gap was under 0.2 eV", "r2SCAN": {"vacuum_step_hafnia_less_silica_eV": -1.521, "slab_gap_eV": 0.025, "highest_filled_state_shares": {"O": 0.76, "Si": 0.01, "Hf": 0.03, "Al": 0.0, "Hg": 0.2}, "lowest_empty_state_shares": {"O": 0.95, "Si": 0.01, "Hf": 0.03, "Al": 0.01, "Hg": 0.01}, "threshold_shift_V": 0.571, "largest_force_left_eV_per_angstrom": 0.079, "dopants": {"Al": {"effective_coordination_number": 4.17, "oxygen_bond_angstrom": 1.787, "share_of_its_oxygens_on_Si": 0.42, "share_of_its_oxygens_on_Hf": 0.53}, "Hg": {"effective_coordination_number": 1.51, "oxygen_bond_angstrom": 2.17, "share_of_its_oxygens_on_Si": 0.33, "share_of_its_oxygens_on_Hf": 0.67}}, "Si_O_Si_bridges": 43, "oxygens_on_one_Si": 10, "O_O_bonds": 0}, "structure_from_the_learned_potentials": {"cell_angstrom": [10.5, 10.5, 29.0], "elements": "O O O O Si O O Si O O O Si O O Si O O Si O O O O O O O O O O Si O Si O Si O O Si O Si O O O O Si O Si O O Si O O Si Si Si O O Si O O O O O Si Si O Si Si O Si Si Si O O O O O O O O O O Hf Hf Hf Hf Hf O Hf O O Hf Hf O O O O O O O O Hf O O O Hf Hf O Hf O O Hf Hf O Hf O O Hf O O O O O O Hf O O Hf Hf Hf O O Hf Hf Hf O Hf O O O O O O O O O O Al O O O O Al O O Al Hg O O Hg Al O Al Al O", "tags": "0100001010110000100011001011011001110111011010101010100011111110001101102121212122212111221212222211221212211112222121111221121121112222111112211111111111111111111", "positions_angstrom": [[1.927, 1.31, 7.84], [0.002, 9.352, 12.019], [3.949, 4.829, 6.069], [0.362, 1.265, 5.72], [1.901, 1.433, 6.208], [4.692, 8.739, 5.585], [5.843, 5.514, 12.965], [2.369, 4.428, 6.199], [1.137, 1.615, 12.529], [0.579, 6.617, 7.643], [4.608, 8.088, 17.524], [6.883, 4.682, 12.059], [9.398, 4.539, 7.42], [5.057, 4.369, 8.27], [8.849, 8.543, 6.265], [2.846, 0.21, 5.693], [2.847, 6.232, 10.596], [0.757, 1.27, 8.957], [10.086, 7.746, 5.544], [2.122, 8.178, 6.064], [8.538, 0.743, 12.119], [0.152, 4.676, 14.019], [7.41, 8.107, 5.632], [7.438, 3.297, 8.646], [5.426, 2.486, 10.087], [5.612, 6.641, 6.879], [4.67, 7.872, 9.599], [2.496, 8.766, 11.062], [5.364, 5.053, 6.839], [2.214, 3.881, 11.599], [4.876, 1.181, 10.875], [6.166, 9.104, 7.703], [8.04, 3.655, 7.168], [3.288, 1.506, 11.047], [10.436, 4.925, 9.731], [9.164, 8.148, 9.446], [9.86, 1.13, 8.152], [0.491, 4.002, 15.44], [5.654, 0.943, 12.254], [0.926, 2.469, 9.995], [2.357, 2.89, 5.646], [8.462, 9.259, 10.396], [9.731, 5.762, 10.944], [6.804, 4.389, 6.358], [1.894, 2.326, 11.312], [1.598, 4.3, 7.655], [4.537, 7.037, 14.729], [5.981, 8.136, 6.396], [9.313, 9.517, 15.773], [1.528, 5.65, 5.444], [4.509, 6.448, 13.281], [9.491, 1.085, 6.565], [6.069, 3.744, 9.388], [8.904, 10.156, 6.113], [3.611, 9.394, 7.891], [0.962, 7.053, 6.126], [3.038, 5.735, 13.117], [0.27, 8.134, 9.715], [8.727, 6.732, 10.129], [1.039, 0.001, 9.858], [6.466, 4.852, 10.508], [8.871, 9.693, 11.979], [3.643, 7.634, 10.824], [8.875, 8.168, 7.839], [4.966, 9.235, 8.782], [0.256, 5.11, 8.158], [4.554, 7.608, 12.146], [2.098, 5.449, 11.828], [3.306, 9.262, 6.292], [0.976, 9.182, 10.739], [5.111, 10.444, 9.824], [8.444, 2.309, 6.345], [2.616, 6.576, 23.493], [3.954, 3.14, 18.458], [2.612, 1.327, 23.496], [2.616, 0.654, 19.804], [6.114, 9.016, 23.552], [9.483, 2.56, 19.641], [4.361, 1.366, 21.542], [7.882, 10.438, 17.842], [9.614, 5.205, 22.022], [4.364, 2.62, 23.126], [0.865, 7.868, 23.124], [9.835, 4.156, 18.435], [7.863, 7.869, 23.124], [1.147, 3.027, 18.479], [1.078, 7.177, 19.496], [9.614, 0.03, 19.882], [7.863, 1.369, 21.541], [0.864, 2.618, 23.125], [0.722, 1.279, 19.357], [2.615, 9.017, 23.556], [0.084, 0.53, 17.575], [0.866, 4.09, 21.736], [0.86, 1.368, 21.54], [2.614, 3.768, 23.554], [9.613, 6.573, 23.494], [7.861, 6.618, 21.539], [9.892, 4.72, 16.448], [9.383, 1.028, 16.028], [6.112, 6.575, 23.494], [9.614, 3.764, 23.547], [6.329, 8.018, 19.374], [2.616, 10.455, 22.027], [9.646, 9.073, 17.991], [6.114, 1.326, 23.496], [6.114, 5.205, 22.023], [6.132, 0.168, 19.877], [2.826, 8.095, 19.8], [7.924, 6.66, 19.384], [4.496, 1.459, 19.383], [7.864, 9.342, 21.736], [6.114, 10.455, 22.026], [9.615, 9.013, 23.547], [6.115, 3.767, 23.551], [7.874, 1.398, 19.308], [4.362, 6.616, 21.537], [9.508, 5.362, 19.99], [8.53, 7.333, 17.507], [0.837, 5.644, 18.232], [8.4, 2.43, 17.134], [4.364, 4.09, 21.736], [4.364, 7.867, 23.124], [5.79, 3.141, 16.382], [6.326, 2.675, 19.24], [7.864, 2.62, 23.125], [6.076, 9.442, 17.896], [5.798, 4.35, 18.031], [4.364, 9.34, 21.737], [4.797, 0.454, 17.684], [2.494, 4.507, 17.973], [4.373, 6.992, 19.371], [9.616, 10.455, 22.024], [0.868, 9.341, 21.737], [2.614, 5.204, 22.024], [7.864, 4.091, 21.735], [7.918, 4.893, 18.086], [0.933, 8.429, 17.953], [6.366, 5.925, 16.632], [9.566, 7.915, 19.716], [0.172, 2.376, 15.346], [9.614, 1.323, 23.497], [0.863, 6.616, 21.539], [7.909, 4.45, 14.986], [1.983, 4.21, 16.035], [5.398, 7.291, 16.154], [6.615, 8.657, 15.941], [8.566, 5.279, 12.155], [7.662, 1.525, 14.695], [2.705, 5.502, 19.912], [7.213, 1.516, 12.908], [8.634, 6.796, 14.874], [6.037, 5.487, 19.845], [7.358, 2.968, 15.685], [2.392, 1.477, 14.127], [8.145, 8.888, 13.172], [7.096, 3.214, 12.555], [4.201, 1.707, 15.848], [9.053, 5.334, 13.968], [0.542, 6.064, 11.86], [8.14, 8.51, 14.894], [8.163, 5.837, 16.397], [4.181, 5.619, 17.815]]}, "structure_after_r2SCAN": {"cell_angstrom": [10.5, 10.5, 29.0], "elements": "O O O O Si O O Si O O O Si O O Si O O Si O O O O O O O O O O Si O Si O Si O O Si O Si O O O O Si O Si O O Si O O Si Si Si O O Si O O O O O Si Si O Si Si O Si Si Si O O O O O O O O O O Hf Hf Hf Hf Hf O Hf O O Hf Hf O O O O O O O O Hf O O O Hf Hf O Hf O O Hf Hf O Hf O O Hf O O O O O O Hf O O Hf Hf Hf O O Hf Hf Hf O Hf O O O O O O O O O O Al O O O O Al O O Al Hg O O Hg Al O Al Al O", "tags": "0100001010110000100011001011011001110111011010101010100011111110001101102121212122212111221212222211221212211112222121111221121121112222111112211111111111111111111", "positions_angstrom": [[1.927, 1.31, 7.84], [0.044, 9.371, 11.997], [3.949, 4.829, 6.069], [0.362, 1.265, 5.72], [1.901, 1.433, 6.208], [4.692, 8.739, 5.585], [5.923, 5.521, 12.99], [2.369, 4.428, 6.199], [1.209, 1.591, 12.539], [0.579, 6.617, 7.643], [4.894, 7.987, 17.463], [6.931, 4.658, 12.07], [9.398, 4.539, 7.42], [5.057, 4.369, 8.27], [8.849, 8.543, 6.265], [2.846, 0.21, 5.693], [2.866, 6.226, 10.606], [0.757, 1.27, 8.957], [10.086, 7.746, 5.544], [2.122, 8.178, 6.064], [8.582, 0.758, 12.016], [0.383, 4.539, 13.877], [7.41, 8.107, 5.632], [7.438, 3.297, 8.646], [5.44, 2.488, 10.092], [5.612, 6.641, 6.879], [4.689, 7.871, 9.605], [2.527, 8.76, 11.068], [5.364, 5.053, 6.839], [2.235, 3.878, 11.591], [4.905, 1.179, 10.862], [6.166, 9.104, 7.703], [8.04, 3.655, 7.168], [3.319, 1.502, 11.052], [10.463, 4.908, 9.734], [9.19, 8.138, 9.425], [9.86, 1.13, 8.152], [0.767, 3.856, 15.273], [5.701, 0.943, 12.246], [0.922, 2.452, 10.018], [2.357, 2.89, 5.646], [8.499, 9.262, 10.357], [9.765, 5.761, 10.914], [6.804, 4.389, 6.358], [1.926, 2.326, 11.3], [1.598, 4.3, 7.655], [4.608, 7.0, 14.732], [5.981, 8.136, 6.396], [9.565, 9.384, 15.66], [1.528, 5.65, 5.444], [4.561, 6.426, 13.271], [9.491, 1.085, 6.565], [6.074, 3.744, 9.38], [8.904, 10.156, 6.113], [3.611, 9.394, 7.891], [0.962, 7.053, 6.126], [3.093, 5.707, 13.117], [0.294, 8.111, 9.72], [8.748, 6.73, 10.128], [1.068, -0.011, 9.836], [6.485, 4.819, 10.533], [8.919, 9.705, 11.91], [3.666, 7.626, 10.824], [8.875, 8.168, 7.839], [4.966, 9.235, 8.782], [0.256, 5.11, 8.158], [4.582, 7.588, 12.148], [2.125, 5.444, 11.838], [3.306, 9.262, 6.292], [1.014, 9.174, 10.714], [5.123, 10.44, 9.828], [8.444, 2.309, 6.345], [2.908, 6.425, 23.352], [4.249, 3.015, 18.341], [2.904, 1.175, 23.355], [2.918, 0.513, 19.638], [6.406, 8.865, 23.41], [9.787, 2.404, 19.536], [4.653, 1.215, 21.4], [8.187, 10.347, 17.683], [9.907, 5.054, 21.88], [4.656, 2.468, 22.984], [1.157, 7.717, 22.982], [10.081, 3.959, 18.298], [8.155, 7.718, 22.982], [1.438, 2.884, 18.332], [1.329, 6.966, 19.359], [9.918, -0.131, 19.719], [8.155, 1.218, 21.4], [1.156, 2.467, 22.983], [1.031, 1.14, 19.222], [2.907, 8.865, 23.414], [0.389, 0.386, 17.428], [1.158, 3.939, 21.594], [1.152, 1.216, 21.398], [2.907, 3.616, 23.412], [9.905, 6.422, 23.352], [8.153, 6.467, 21.398], [10.213, 4.657, 16.321], [9.624, 0.888, 15.93], [6.404, 6.424, 23.352], [9.906, 3.613, 23.406], [6.63, 7.883, 19.255], [2.909, 10.304, 21.885], [9.943, 8.962, 17.859], [6.406, 1.175, 23.355], [6.406, 5.054, 21.881], [6.426, 0.023, 19.721], [3.067, 7.93, 19.645], [8.194, 6.513, 19.278], [4.786, 1.327, 19.252], [8.156, 9.19, 21.594], [6.406, 10.304, 21.885], [9.907, 8.862, 23.406], [6.407, 3.616, 23.409], [8.157, 1.266, 19.212], [4.654, 6.465, 21.395], [9.836, 5.224, 19.821], [8.809, 7.227, 17.395], [1.1, 5.458, 18.022], [8.708, 2.351, 17.051], [4.656, 3.938, 21.595], [4.656, 7.716, 22.982], [6.065, 3.045, 16.249], [6.623, 2.546, 19.107], [8.157, 2.468, 22.983], [6.384, 9.34, 17.798], [6.075, 4.209, 17.906], [4.656, 9.188, 21.596], [5.112, 0.348, 17.538], [2.796, 4.328, 17.781], [4.692, 6.857, 19.234], [9.908, 10.303, 21.883], [1.16, 9.19, 21.596], [2.907, 5.053, 21.882], [8.156, 3.94, 21.593], [8.195, 4.789, 17.94], [1.214, 8.214, 17.786], [6.628, 5.845, 16.487], [9.847, 7.781, 19.577], [0.378, 2.267, 15.256], [9.906, 1.171, 23.355], [1.155, 6.464, 21.398], [8.262, 4.356, 14.966], [2.261, 4.048, 15.857], [5.631, 7.208, 16.048], [6.863, 8.544, 15.839], [8.635, 5.214, 12.119], [7.88, 1.417, 14.63], [2.886, 5.378, 19.725], [7.282, 1.488, 12.867], [8.882, 6.719, 14.748], [6.316, 5.364, 19.693], [7.646, 2.862, 15.604], [2.635, 1.23, 13.976], [8.209, 8.893, 13.11], [7.126, 3.209, 12.646], [4.533, 1.509, 15.632], [9.312, 5.265, 13.837], [0.557, 6.077, 11.868], [8.356, 8.426, 14.779], [8.42, 5.77, 16.281], [4.459, 5.49, 17.696]]}, "run_times": ["melt and quench of 2 cells with the learned potential PET-MAD, 64 runs (163 atoms): 2,232 to 5,127 s each on 4 vCPUs (AMD EPYC, Intel Xeon).", "r²SCAN relaxation, 123 runs (163 atoms): 96 to 1,731 s each on 16 vCPUs (AMD EPYC, Intel Xeon).", "HSE06 single point, 3 runs (163 atoms): 412 to 767 s each on 16 vCPUs (AMD EPYC, Intel Xeon)."]}